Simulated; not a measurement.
{"formula": "Ta2S", "space_group": "Pbcm", "property": "core-level shift in X-ray photoemission", "of": {"line": "Ta 4f", "reference": "tantalum, in space group 229"}, "method": {"name": "r²SCAN without spin–orbit coupling, with a core electron lifted to the Fermi level on one atom in a supercell of 72 atoms, and the valence electrons relaxed (ΔSCF). Our own script subtracts the reference crystal's result", "program": "VASP 6.6.1", "known_error": "In our tests on 43 lines of metals it missed the measured shifts by 0.3 eV on average, and Pd's and Pt's in intermetallics were about 0.6 too high."}, "notes": ["The sites of Ta are numbered as the structure lists them, and a value without a site is the mean over its atoms.", "A positive shift is a higher binding energy than the reference's. The initial-state part is from the level's depth in the ground state, and the screening part is positive where the hole is screened less well than in the reference. Satellites, vibrations and surfaces are left out.", "The level's depth is from the crystal's own cell, and the screening part from two runs of the supercell with the same settings, with the hole and without. There the hole's atom is a species of its own, and the others may have softer PAW files.", "The reference was calculated at its measured structure."], "structure": {"cell": {"a": 7.387, "b": 5.616, "c": 15.252}, "sites": [["Ta", "4d", 0.0088, 0.1329, 0.25], ["Ta", "4d", 0.3498, 0.8718, 0.25], ["Ta", "8e", 0.0956, 0.6045, 0.5908], ["Ta", "8e", 0.2822, 0.1043, 0.6544], ["S", "4c", 0.1778, 0.25, 0], ["S", "8e", 0.4126, 0.7334, 0.5982]], "relaxed_in": "r²SCAN", "starting_structure": "a measured one from the Crystallography Open Database"}, "values": {"binding_energy_from_the_fermi_level_eV": 22.82, "binding_energy_shift_eV": 1.22, "initial_state_part_eV": 1.16, "screening_part_eV": 0.06, "binding_energy_from_the_fermi_level_by_site_eV": {"Ta1": 22.38, "Ta2": 22.8, "Ta3": 22.9, "Ta4": 22.96}, "binding_energy_shift_by_site_eV": {"Ta1": 0.78, "Ta2": 1.2, "Ta3": 1.3, "Ta4": 1.36}, "initial_state_part_by_site_eV": {"Ta1": 0.53, "Ta2": 1.19, "Ta3": 1.3, "Ta4": 1.31}, "screening_part_by_site_eV": {"Ta1": 0.25, "Ta2": 0.01, "Ta3": 0.0, "Ta4": 0.05}, "counted_from": "the Fermi level", "reference_counted_from": "the Fermi level"}, "ground_state": {"method": "r²SCAN", "program": "our DFT code", "energy_above_hull_meV_per_atom": 27, "magnetic_order": "none"}, "notes_on_the_results": {"notes": ["The remaining notes are on the crystal's structure and ground state.", "An estimate puts this formula's other structure higher. It rests on a stored DFT result in our DFT code's r²SCAN+rVV10, shifted by a fit to the scale of our DFT code's r²SCAN. Only the shift depends on a structure that a learned potential relaxed."]}, "run_times": {"this_property": ["VASP, r²SCAN ground state with its core levels, 2 runs: 19 s (1 atom, 23×23×23 k-mesh) and 25 min (36 atoms, 168 k-points) on 16 vCPUs (AMD EPYC).", "VASP, r²SCAN ΔSCF core-level binding energy from a ground state and a core-hole run, 5 runs: from 5.0 min (27 atoms, 4×4×4 k-mesh) to 51 min (72 atoms, 18 k-points) on 16 vCPUs, summing to 2.2 h.", "Together these used 43 vCPU-hours.", "Its runs, timed or not, include those on its reference."]}}